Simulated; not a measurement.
{"formula": "Ba(O2)3", "space_group": "C2/c", "property": "lattice thermal conductivity", "of": {"temperature_K": 600}, "method": {"name": "the phonons' Boltzmann equation with three-phonon, four-phonon and isotope scattering but none by spins, and wave-like tunnelling between branches, on forces from r²SCAN", "program": "The DFT code, phono3py 4.13 and FourPhonon 1.3, with our own scripts for the force constants", "known_error": "In our tests near 300 K, some in PBEsol, crystals that were too anharmonic for this method or had imaginary modes came out at 0.3 to 4 times the measured value."}, "notes": ["The forces are those of the ferromagnetic state that was calculated, at 0 K. Heat that the spins carry is left out, and so is their scattering of phonons. That scattering would lower the lattice's part, above all where the spins are disordered. In our test at 300 K, MnF₂, MnO and MnTe, and NiO and Fe₂O₃ with a U, came out at 0.7 to 1.4 times their measured conductivities, but Cr₂O₃ at 3.4 times.", "Wavevectors q are in the reciprocal axes of the conventional cell.", "The remaining notes are on the crystal's structure and ground state.", "Where the moments lie on non-metals, the gap in r²SCAN can be far narrower than a hybrid functional's.", "r²SCAN can choose the wrong magnetic order, or give one to a crystal that really has none."], "caution": "Some of these results are doubtful; see the notes after them.", "values": {"conductivity_W_per_m_K": null}, "structure": {"cell": {"a": 9.588, "b": 5.938, "c": 8.003, "beta": 91.53}, "sites": [["Ba", "4e", 0, 0.2201, 0.25], ["O", "8f", 0.0428, 0.4343, 0.9582], ["O", "8f", 0.1602, 0.0599, 0.5329], ["O", "8f", 0.2082, 0.153, 0.6643]], "relaxed_in": "r²SCAN", "starting_structure": "a calculated one from the Materials Project"}, "ground_state": {"method": "r²SCAN", "program": "dft", "energy_above_hull_meV_per_atom": 76, "magnetic_order": "ferromagnetic", "kind_of_order_is_decided_in_this_method": false}, "notes_on_the_results": {"notes": ["The conductivity isn't settled, since in displacements as large as thermal motion's at 600 K the cubic forces are 32.8% of the harmonic ones, and we trust force constants of the lattice at rest only up to 30%. The fitted force constants give no imaginary phonon.", "Its phonons' widths are on average 95.5% of their frequencies, counting none as over 100%, where we trust this perturbation theory only up to 8%. Without four-phonon scattering, whose calculated rates are unsure once they are so high, the mean width would be 21.1%. The solution itself came to 1.66 W/(m K), as a mean over directions. That and the figures below may be far off, and count as no values. In our tests, crystals that were too anharmonic mostly came out at 0.4 to 0.9 times their measured conductivities, but CuI at 4 times. The force constants were fitted to the forces in 100 randomly displaced supercells, without the long-range forces of Born charges, which couldn't be calculated.", "By direction, the solution came to 1.01 W/(m K) along a, 1.20 along b and 2.75 along c, and its principal values are 0.86, 1.20 and 2.93. The lowest lies 15° from a.", "The heat capacity is 2.33 MJ/(m³ K). In displacements as large as classical thermal motion's, the cubic forces are 33% of the harmonic ones. The strongest bonds set that figure, which says little of a loosely held atom. Over all the modes, most of which carry little heat, the phonons' widths are on average 95.5% of their frequencies, and would be 21.1% without four-phonon scattering. Four-phonon collisions make 80% of the scattering of those that carry the heat.", "Half of the heat is carried by phonons below 24 cm⁻¹, and nine tenths below 70, in a spectrum that reaches 1378 and whose widest gap runs from 339 to 1170. Half is carried by free paths of over 0.56 nm, in modes that hold 0.43% of the heat capacity. Half is carried by phonons that are faster than 1.8 km/s, and half by those that live longer than 0.28 ps. These medians follow whichever modes still carry the heat, so more scattering can raise them. Those figures are of the mean over directions. In the worst one, half of the heat is carried by modes that hold 0.19% of the heat capacity, and the carriers' velocities have a median component that way of 1.3 km/s, and their lifetimes a median of 0.32 ps. In the best, those are 0.28%, 1.4 km/s and 0.24 ps.", "By frequency, in steps of 50 cm⁻¹ from zero, the shares of the heat are 83, 10, 2, 1, 0 and 5%, with 1% above 300. By branch, counted from the lowest at each wavevector, the first 6 carry 43, 23, 16, 4, 2 and 2%, and the other 36 together 10%.", "These are the 8 modes with the largest shares of the heat on this mesh of 630 wavevectors, each with its number of equivalent wavevectors, its frequency, speed and lifetime, and their joint share: branch 1 at q = (0, 0, 1/7), ×2, 10 cm⁻¹, 2.3 km/s, 2.9 ps, 5.6%; branch 1 at q = (1/5, 1/9, −1/7), ×4, 12 cm⁻¹, 2.2 km/s, 1.4 ps, 4.4%; branch 3 at q = (1/5, 0, 0), ×2, 24 cm⁻¹, 3.6 km/s, 0.71 ps, 4.3%; branch 2 at q = (0, 0, 1/7), ×2, 14 cm⁻¹, 2.4 km/s, 1.9 ps, 3.9%; branch 1 at q = (0, 1/9, 1/7), ×4, 11 cm⁻¹, 1.5 km/s, 1.5 ps, 2.4%; branch 1 at q = (0, 1/9, 0), ×2, 10 cm⁻¹, 1.5 km/s, 2.6 ps, 2.4%; branch 1 at q = (1/5, 0, 0), ×2, 9 cm⁻¹, 1.8 km/s, 1.5 ps, 2.3%; branch 1 at q = (1/5, 1/9, 0), ×4, 11 cm⁻¹, 2.0 km/s, 0.75 ps, 2.2%. The modes nearest Γ also stand for the longer waves that the mesh misses, so their shares, and those of the lowest frequencies, depend on the mesh. The four-phonon rates are sampled at random, so the lifetime and share of a mode that is scattered mostly that way can be far off.", "It would be 13% higher without four-phonon scattering, the same with one isotope of each element, and the same by relaxation times. Tunnelling between modes gives 98% of it, or 1.6 W/(m K), which is left out of the shares of the heat above. Tunnelling isn't calculated again for any figure in grains, with one isotope or without four-phonon scattering. In grains of 100 nm, whose walls scatter every phonon, it is 1.66 W/(m K), or 100% as much.", "At 600 K its phonons are strongly damped. Heat then also shifts their frequencies, which is left out, and can change the value by a third or more. The widths and the four-phonon share may be too high, and the conductivity too low, since the crystal has stiff bonds, with phonons up to 1378 cm⁻¹, and where such bonds swing, as in a molecular ion, this method can overstate four-phonon scattering.", "Its harmonic spectrum, by frozen waves, leaves it unsettled whether any mode is imaginary.", "The remaining notes are on the crystal's structure and ground state.", "Started from a learned potential's guess instead, DFT relaxes the crystal into another form, with space group Cc and 15.89 Å³ per atom, which is 4 meV per atom lower.", "Another structure of this formula, one from the Materials Project in space group Pbca, lies 5 meV per atom below the crystal."]}, "run_times": {"this_property": ["Drawing of randomly displaced supercells: 1 s on 4 vCPUs (AMD EPYC).", "r²SCAN single point, 104 runs (spin-polarised): from 25 s (42 atoms, 3×3×3 k-mesh) to 3.0 min (70 atoms, 30 k-points) on 16 vCPUs, summing to 87 min.", "PBEsol single point (14 atoms, 48 k-points, spin-polarised): 11 s on 4 vCPUs (AMD EPYC).", "PBEsol single point (14 atoms, 405 k-points, spin-polarised): 17 s on 16 vCPUs (AMD EPYC).", "PBEsol relaxation, 2 runs (14 atoms, spin-polarised): 8 s (180 k-points, 2 steps) and 11 s (75 k-points, 10 steps) on 16 vCPUs (AMD EPYC).", "PBEsol single point with band energies, 4 runs (14 atoms, 405 k-points, spin-polarised): from 13 s (bands at 21 k-points) to 26 s (bands at 299 k-points) on 16 vCPUs (AMD EPYC), summing to 66 s.", "phono3py and FourPhonon, phonon Boltzmann transport with three-phonon scattering and randomly sampled four-phonon processes, after a fit of force constants to given forces (14 atoms, 630 three-phonon q-points): 5.8 min on 16 vCPUs (AMD EPYC).", "Together these used 25 vCPU-hours."]}}